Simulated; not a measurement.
{"step": "(CH3)3CNH* → (CH3)3CN* + H*", "face": "tetragonal MoSi₂(110)", "about": "Part of a network of reactions for the thermal atomic layer deposition of MoSi2 on itself. The slab was cut from the crystal at rev-vdW-DF2's lattice (a = 3.215, c = 7.867 Å), and is 6.8 Å thick, with its lowest 50% of atoms held and Mo and Si outermost. In rev-vdW-DF2 its surface energy is 8% above that of the lowest face that was tried, (112), at chemical potentials midway between those of the film's equilibria with its two neighbouring solids. In rev-vdW-DF2's tests of this slab with Cl, CO and an adatom, a finer k-mesh than the energies' moved an energy of adsorption by up to 0.005 eV (0.2%), a wider cell (where the site was the same) by 0.007 eV (0.3%), and more held layers by 0.04 eV (2.1%), where the percentages are of those energies' mean size. The film is taken to be this form of the crystal, though it may grow in another, or be amorphous.", "method": "Plane-wave PAW DFT in our DFT code. rev-vdW-DF2 made the structures and vibrations, from starts that learned potentials proposed, and r²SCAN+rVV10, optB88-vdW and RPBE are single points on those structures. optB88-vdW is close kin to rev-vdW-DF2, so their agreement shows little, and RPBE has no dispersion, so it binds large fragments too weakly. A star marks what is adsorbed. Each fragment is alone in its cell on a clean face, where a film that grows is crowded and rough. Energies are electronic, with no zero-point energy unless they say so. The slab is Mo28Si56, with its lowest 42 atoms held, in a cell of 1.25 nm² by 25 Å, with a dipole correction. Its k-mesh is 2×2 shifted for structures and 3×3 for energies, which are extrapolated from a Gaussian smearing of 0.2 eV. Each energy had a search for lower electronic states. rev-vdW-DF2's also tested for a magnet, and the other methods have spin only where it found one. Wavenumbers are with the slab held still, so by the reduced mass the stretch of a bond to one of its atoms is too low, by up to about half where that atom is much the lighter. Reactants and products are each at their lowest found, and apart, from runs that aren't among those timed here. Atoms count as bonded within 1.22 times the sum of their covalent radii plus 0.1 Å, and hollows of different stacking aren't told apart.", "search": "The learned potential PET-MAD began 18 scans and 40 guesses with the bonds half made, and refined the lowest, which it also tried at 24 other places. Another learned potential climbed from 32 copies of the lowest tops. DFT tried 2 of the lowest paths, and a lower one may exist. Moves between sites and conformers are taken to be faster than the step. One calculator jumped between all these structures, which is the likely cause of any warning on its trajectory's energy.", "known_errors": ["Against 15 barriers of small molecules on Ru, Rh, Ir and NiAl, derived from measurements (three are those of functionals that match molecular beams, one of them RPBE), the mean absolute error was 0.41 eV (46% of the mean size) in rev-vdW-DF2, 0.50 (55%) in r²SCAN+rVV10, 0.35 (39%) in optB88-vdW and 0.16 (18%) in RPBE. On average rev-vdW-DF2 put the 7 from the gas 0.56 eV (77%) too low, the 5 splittings on the surface 0.29 eV (31%) too low and the 3 recombinations 0.28 eV (22%) too high. In rev-vdW-DF2, 29 differences between them of over 0.2 eV (0.87 on average) were 58% off, and 86% had the right sign. So rev-vdW-DF2 missed our pass mark (0.2 eV and 25%, with differences under 50% off and 85% right in sign). RPBE met it. Trends between faces are barely tested. No measured case had a halogen, a precursor or a large ligand, or was on Mo or a silicide.", "A random 162 steps were searched again on PET-MAD alone, about three times as hard and from another seed. In rev-vdW-DF2 its top was over 0.1 eV lower (about 14% of a typical barrier) in 24, and that much higher in 11. Only 10 of the lower ones were converged saddles that lead to the products, and those were at most 0.5 eV lower.", "As a test of the program alone, VASP made r²SCAN+rVV10 single points on the same structures for 1099 steps of smaller fragments without spin. Its barriers differed from our DFT code's by a mean 0.004 eV (0.6% of their mean size), and by at most 0.03."], "outcome": "The top is a saddle that was converged on DFT's forces, with a negative curvature along its mode. DFT relaxations from its two sides gave the structures before and after it. Those could stop at 0.05 eV/Å, so either may be a shelf and no true minimum.", "top_above_the_reactants_eV": {"rev-vdW-DF2": 0.66, "r²SCAN+rVV10": 0.69, "optB88-vdW": 0.71, "RPBE": 0.83, "range": "0.17 eV, 24% of their mean size (0.05 eV without RPBE)"}, "reaction_energy_eV": {"rev-vdW-DF2": -0.64, "r²SCAN+rVV10": -0.69, "optB88-vdW": -0.67, "RPBE": -0.51, "range": "0.18 eV, 29% of their mean size (0.05 eV without RPBE)", "signs": "agree"}, "rates": {"about": "By transition-state theory, at kT/h over the highest in free energy of the top and the two sides, with no tunnelling, diffusion or count of equivalent paths. Where two fragments meet, a constant is per site, and is to be multiplied by both coverages. The adsorbate's atoms vibrate harmonically on a rigid slab, with imaginary modes and those under 50 cm⁻¹ raised to that, which understates the entropy of what is loosely bound.", "°C": [200, 300, 400], "forward": {"rev-vdW-DF2_zero_point_change_to_the_top_eV": -0.18, "rev-vdW-DF2_prefactor_over_the_top_at_300_°C_per_s": "1.3e+13", "log10_rate_constant_per_s": {"rev-vdW-DF2": [8.0, 8.9, 9.6], "r²SCAN+rVV10": [7.6, 8.6, 9.3], "optB88-vdW": [7.4, 8.5, 9.2], "RPBE": [6.1, 7.4, 8.3], "range": [1.9, 1.5, 1.3], "range_without_RPBE": [0.6, 0.4, 0.4]}}, "backward": {"rev-vdW-DF2_zero_point_change_to_the_top_eV": -0.01, "rev-vdW-DF2_prefactor_over_the_top_at_300_°C_per_s": "1.8e+12", "log10_rate_constant_per_s": {"rev-vdW-DF2": [-1.5, 0.9, 2.6], "r²SCAN+rVV10": [-2.4, 0.1, 1.9], "optB88-vdW": [-2.4, 0.2, 2.0], "RPBE": [-2.0, 0.5, 2.2], "range": [0.9, 0.8, 0.7], "range_without_RPBE": [0.9, 0.8, 0.7]}}}, "in_rev-vdW-DF2": {"apart": {"(CH3)3CNH*": "H to 1 Mo; N to 1 Mo and 1 Si", "(CH3)3CN*": "N to 1 Mo and 2 Si", "H*": "H to 1 Mo"}, "along_the_path": {"before": {"eV_against_the_top_on_the_structures_mesh": -0.14, "parting_N14–H15_Å": 1.09, "bonded": "N to 1 Mo and 2 Si; H to 1 Mo"}, "top": {"eV_against_the_top_on_the_structures_mesh": 0.0, "parting_N14–H15_Å": 1.35, "bonded": "N to 1 Mo and 2 Si; H to 1 Mo"}, "after": {"eV_against_the_top_on_the_structures_mesh": -1.32, "parting_N14–H15_Å": 3.01, "bonded": "N to 1 Mo and 2 Si; H to 1 Mo"}}, "at_the_top": {"bonds_to_the_slab_Å": {"N14–Si(s)": [1.92, 1.92], "N14–Mo(s)": [2.36], "H15–Mo(s)": [1.83]}, "own_bonds_Å": {"C1–C5": 1.53, "C5–C6": 1.53, "C5–C10": 1.53, "C5–N14": 1.53, "N14–H15": 1.35}, "bader_charge_e": -1.12, "bader_charges_e": {"C1": 0.01, "C5": 0.3, "C6": -0.02, "C10": 0.01, "N14": -1.49}, "work_function_eV": {"clean": 4.45, "with_it": 3.76}, "d_band_centre_of_the_bonded_atoms_when_clean_eV": -0.11, "largest_move_of_a_slab_atom_Å": 0.09, "wavenumbers_cm-1": "1073i 66 82 93 207 210 236 243 283 294 369 373 446 486 583 608 765 840 897 905 932 995 1009 1144 1211 1216 1313 1350 1370 1407 1420 1425 1439 1441 1457 1722 2738 2922 2929 2971 2992 2996 3009 3010 3015", "structure_Å": "C1 0.00 0.00 3.37; H2 -0.04 -0.26 4.44; H3 0.74 -0.66 2.87; H4 0.35 1.04 3.27; C5 -1.39 -0.16 2.74; C6 -1.82 -1.63 2.77; H7 -1.70 -2.06 3.78; H8 -2.88 -1.74 2.49; H9 -1.17 -2.26 2.12; C10 -2.42 0.70 3.46; H11 -3.41 0.61 2.98; H12 -2.13 1.76 3.44; H13 -2.51 0.39 4.51; N14 -1.31 0.26 1.28; H15 -1.05 1.54 1.62; Si(s) -0.07 -0.43 -0.01; Si(s) -2.72 0.08 -0.01; Mo(s) -0.94 2.13 -0.12"}}, "run_times": ["a search for a fragment's poses with the learned potential PET-MAD (99 atoms): 614 s on 16 vCPUs (AMD EPYC).", "a search for a step's saddles with the learned potential PET-MAD (99 atoms): 2,447 s on 16 vCPUs (Intel Xeon).", "rev-vdW-DF2 search for a saddle and its ends in our DFT code, with the learned potential PET-MAD choosing the steps (99 atoms): 682 s on 16 vCPUs (AMD EPYC).", "rev-vdW-DF2 relaxation of a slab in our DFT code (84 atoms): 23 s on 16 vCPUs (AMD EPYC).", "rev-vdW-DF2 single point on a slab in our DFT code, with a search for lower electronic states, 3 runs (84 to 99 atoms): 23 to 355 s each on 16 vCPUs (AMD EPYC, Intel Xeon).", "r²SCAN+rVV10 single point on a slab in our DFT code, with a search for lower electronic states, 2 runs (84 to 99 atoms): 89 to 211 s each on 16 vCPUs (AMD EPYC, Intel Xeon).", "optB88-vdW single point on a slab in our DFT code, with a search for lower electronic states, 2 runs (84 to 99 atoms): 34 to 79 s each on 16 vCPUs (AMD EPYC, Intel Xeon).", "RPBE single point on a slab in our DFT code, with a search for lower electronic states, 2 runs (84 to 99 atoms): 37 to 38 s each on 16 vCPUs (AMD EPYC).", "searches for saddles and their ends with a learned potential, and not DFT (99 atoms): 17 s on one shared H100.", "rev-vdW-DF2 force constants of an adsorbate by finite differences in our DFT code, 3 runs (99 atoms): 479 to 715 s each on 16 vCPUs (AMD EPYC)."]}